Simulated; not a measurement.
{"formula": "ScNi2As2", "space_group": "P4/nmm", "property": "relaxed structure and formation energy", "method": {"name": "r²SCAN", "program": "dft", "known_error": "On compounds other than oxides and halides in our tests, it missed measured formation enthalpies by 0.06 eV per atom and volumes by 1.6% on average. Its competing phases and elements may have used any of our builds. Put on one zero, their energies agreed within 0.13 meV per atom in nine of ten, but about one magnetic run in fifty ended in another state."}, "notes": ["A learned potential took the relaxation's first steps, and DFT finished it. No distortion of lower symmetry was looked for, except any that an order of spins or orbitals brings, so the crystal may be unstable against one.", "The hull is built from a list of measured and predicted phases of these elements, in the same method. Most of those were relaxed by a learned potential and then loosely by DFT, which in a few left the potential's cell as it was.", "In our tests the cohesive energies of 22 transition metals missed by 0.4 eV per atom on average, and a compound carries its elements' errors in proportion.", "The states at the Fermi level are averaged over about 0.1 eV.", "A label such as Ni1 counts that element's sites, in the structure's order.", "The formation energy is relative to hcp Sc (ferromagnetic in r²SCAN, unlike the real metal; the moments lower that metal by about 40 meV per Sc atom), ferromagnetic fcc Ni and black As (not its usual form).", "Our list of phases has no other structure of this formula, so none was compared."], "structure": {"origin_choice": 2, "cell": {"a": 3.889, "c": 9.926}, "sites": [["Sc", "2c", 0.25, 0.25, 0.2262], ["Ni", "2a", 0.75, 0.25, 0], ["Ni", "2c", 0.25, 0.25, 0.6362], ["As", "2b", 0.75, 0.25, 0.5], ["As", "2c", 0.25, 0.25, 0.8644]], "relaxed_in": "r²SCAN", "before_relaxation": {"source": "a calculated one from the Alexandria database", "space_group": "P4/nmm", "origin_choice": 2, "cell": {"a": 3.905, "c": 10.111}, "sites": [["Sc", "2c", 0.25, 0.25, 0.2242], ["Ni", "2a", 0.75, 0.25, 0], ["Ni", "2c", 0.25, 0.25, 0.6384], ["As", "2b", 0.75, 0.25, 0.5], ["As", "2c", 0.25, 0.25, 0.8643]]}}, "values": {"formation_energy_eV_per_atom": -0.679, "energy_above_hull_meV_per_atom": 123, "cohesive_energy_eV_per_atom": 4.49, "band_gap_eV": 0.0, "states_at_fermi_level_per_eV_per_atom": 0.57, "unenhanced_sommerfeld_coefficient_mJ_per_K2_per_mol_of_atoms": 1.35, "density_g_per_cm3": 6.91, "volume_Å3_per_atom": 15.01, "magnetic_order": "none", "dimensions_of_bonding": 3, "is_polar": false, "nearest_neighbours_Å": {"Ni–As": 2.26, "Sc–As": 2.89}, "neighbours": {"Sc": "8 As (4 at 2.89 and 4 at 3.34 Å) and 8 Ni (4 at 2.97 and 4 at 3.07 Å) [1 more As at 3.59 Å]", "Ni1": "4 As at 2.37 Å, 4 Ni at 2.75 Å and 4 Sc at 2.97 Å [NiAs₄ tetrahedron]", "Ni2": "5 As (1 at 2.26 and 4 at 2.37 Å) and 4 Sc at 3.07 Å", "As1": "4 Ni at 2.37 Å, 4 As at 2.75 Å and 4 Sc at 3.34 Å", "As2": "5 Ni (1 at 2.26 and 4 at 2.37 Å) and 4 Sc at 2.89 Å"}, "shortest_distances_of_other_pairs_Å": {"Sc–Sc": 3.89}, "lowest_mixture_of_other_formulas": [{"formula": "Sc2Ni12As7", "space_group": "P-6", "share_of_atoms": 0.512, "formation_energy_eV_per_atom": -0.513, "structure_is_by_analogy": true}, {"formula": "ScAs", "space_group": "Fm-3m", "share_of_atoms": 0.302, "formation_energy_eV_per_atom": -1.593, "structure_is_from": "the Materials Project"}, {"formula": "Ni11As8", "space_group": "P4_12_12", "share_of_atoms": 0.185, "formation_energy_eV_per_atom": -0.309, "structure_is_from": "the Materials Project"}], "energy_above_that_mixture_meV_per_atom": 123}, "notes_on_the_results": {"notes": ["Through its 8 As, Sc shares faces with 4 Sc and 5 Ni, edges with 4 Sc and 4 Ni, and corners with 4 Sc and 12 Ni. Through its 4 As, Ni1 shares edges with 4 Sc and 4 Ni, and corners with 8 Sc and 8 Ni (Ni–As–Ni 111 to 125°). Through its 5 As, Ni2 shares faces with 5 Sc, edges with 4 Ni, and corners with 4 Sc and 8 Ni (Ni–As–Ni 110 to 125°).", "No lower state came from starting with parallel or opposed spins."]}, "run_times": {"relaxation_and_ground_state": ["The learned potential PET-OMat, first guess at the structure, which DFT may not use (10 atoms): 11 s on 4 vCPUs (AMD EPYC).", "r²SCAN single point, 7 runs (10 atoms): from 8 s (256 k-points, light settings) to 20 s (256 k-points, spin-polarised, light settings) on 4 vCPUs (AMD EPYC), summing to 95 s.", "r²SCAN single point, 3 runs (20 atoms, 128 k-points, spin-polarised, light settings): 15 to 24 s each on 16 vCPUs, summing to 56 s.", "r²SCAN relaxation (10 atoms, 256 k-points, 5 steps): 18 s on 4 vCPUs (AMD EPYC).", "r²SCAN single point with band energies (10 atoms, 294 k-points, bands at 156 k-points): 20 s on 16 vCPUs (Intel Xeon).", "Together these used 29 vCPU-minutes."]}}